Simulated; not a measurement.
{"material": "amorphous SiO₂/largely crystalline HfO₂ with an oxide layer of 50% Ce and 50% Dy", "family": "dipole layers between amorphous silica and largely crystalline hafnia", "design": {"dopant": "Ce", "codopant": "Dy", "share": 50}, "added_cations_1e14_per_cm2": {"Ce": 3.63, "Dy": 3.63}, "method": "Learned potentials made this structure. NEP89 quenched the two films, and PET-MAD relaxed them, and then, with every mass set to 25 u, melted the middle of the stack at 5000 K, held it at 3200 K for 4.5 ps, cooled it to 1400 K in 9 ps and then to 100 K, and relaxed it. r²SCAN in our DFT code at 500 eV (PAW, Γ point, dipole correction) then relaxed it for up to 12 steps, towards 0.12 eV/Å. Atoms tagged 0 stayed where the potentials put them, and those tagged 2 moved as one body. The undoped stacks' and crystalline oxides' values were calculated beforehand in our DFT code, with the same PAW files. A threshold shift is the vacuum step of a blank, which is the same stack with a layer of HfO₂, less this stack's. The learned potential is poor for open 4f shells, so it melted Y in place of Dy, and only the DFT relaxation tells the two apart. There Dy is trivalent, with its 4f electrons held in the core, so their levels are left out of the gap.", "check_against_measurements": "This method missed its check: for six elements, differences between mean shifts were 0.32 V off, where 0.25 was allowed and predicting no change gives 0.44. That supports a large change's direction, and not its size. The other quantities are unchecked. No measured shift was compared for Ce. Measured with Dy alone, in other stacks: about −0.25 V from a 1 nm cap, of which an unknown share reached the interface (Van Elshocht et al., Journal of Vacuum Science and Technology B 27, 209, 2009).", "limits": "There is no silicon channel, gate metal or fixed charge, and the layer was put at the interface by hand. The potentials have no explicit long-range electrostatics. PET-MAD's energies favour large dipoles more than r²SCAN's do, so it probably exaggerates differences between layers. The slab's free faces can set its gap. The melt's height is fixed by an assumed volume for each oxide, which the added thickness mostly repeats.", "note": "This is one small glass. Its step scatters from glass to glass by 0.6 to 1.2 V, depending on the layer, so only the mean of many is a prediction. A state's shares are as our DFT code divides it among the atoms, and another division would give other shares.", "caution": "Some of these results are doubtful; see the notes after them.", "zero_of_the_shifts": "The blank only adds HfO₂ to HfO₂, which should shift nothing, yet its vacuum step lies 0.26 ± 0.05 V from that of the stack with no layer, for an unknown cause. So the zero of these shifts is unsure by about that much, and those from the blank were mostly more negative than the measured ones.", "threshold_shift_of_all_cells_V": {"mean": -0.493, "standard_error": 0.064, "cells": 121, "mean_from_the_stack_with_no_layer": -0.224}, "r2SCAN": {"vacuum_step_hafnia_less_silica_eV": -1.294, "slab_gap_eV": 1.639, "highest_filled_state_shares": {"Si": 0.0, "O": 0.93, "Hf": 0.03, "Ce": 0.03, "Dy": 0.02}, "lowest_empty_state_shares": {"Si": 0.0, "O": 0.04, "Hf": 0.0, "Ce": 0.96, "Dy": 0.0}, "threshold_shift_V": 0.673, "largest_force_left_eV_per_angstrom": 0.069, "dopants": {"Ce": {"effective_coordination_number": 5.43, "oxygen_bond_angstrom": 2.263, "share_of_its_oxygens_on_Si": 0.5, "share_of_its_oxygens_on_Hf": 0.6}, "Dy": {"effective_coordination_number": 5.91, "oxygen_bond_angstrom": 2.279, "share_of_its_oxygens_on_Si": 0.48, "share_of_its_oxygens_on_Hf": 0.57}}, "Si_O_Si_bridges": 39, "oxygens_on_one_Si": 18, "O_O_bonds": 0}, "structure_from_the_learned_potentials": {"cell_angstrom": [10.5, 10.5, 30.0], "elements": "Si O O Si Si O O O O Si O O O Si O Si O Si O O O O Si O Si Si Si Si O O Si O O O Si Si Si Si O O O O Si O O O Si O O O O O O O O Si O O O O O O O O O Si O Si O Si O Si O O O Hf O O Hf O Hf Hf Hf O O Hf Hf O Hf O O O Hf O Hf O O O O O Hf Hf O O Hf O Hf O O O O O O Hf Hf O O Hf O O O O O Hf O Hf O O O Hf O Hf O O O Hf Hf O O Hf O O O O Ce O Dy O Ce O O O Dy O O O O O O O Ce Dy O O Ce Dy", "tags": "0111101011101010110111000111001100110100100001010011111111011110001000012122112121212112222112111121222122111121111221221211222222122112121121211111111111111111111111", "positions_angstrom": [[6.169, 8.598, 8.721], [2.288, 9.139, 10.571], [9.935, 3.232, 9.782], [1.405, 7.832, 10.203], [8.042, 6.178, 11.79], [3.147, 6.063, 6.962], [3.874, 5.813, 10.71], [7.966, 6.501, 6.219], [5.45, 7.963, 10.027], [7.648, 3.584, 17.331], [8.491, 1.159, 13.514], [3.481, 0.656, 8.382], [8.293, 2.365, 16.511], [1.668, 5.991, 7.652], [5.848, 9.526, 17.043], [1.436, 3.488, 6.353], [2.538, 9.397, 13.33], [2.032, 10.062, 11.918], [7.749, 8.847, 8.913], [10.434, 4.211, 14.728], [5.076, 1.263, 10.402], [2.906, 5.273, 13.069], [9.06, 3.06, 6.699], [9.16, 4.525, 7.343], [2.323, 1.757, 8.57], [10.291, 3.999, 11.131], [3.315, 3.692, 13.44], [2.459, 5.592, 11.49], [2.502, 4.258, 5.34], [5.231, 5.897, 5.562], [8.937, 7.946, 9.564], [9.239, 5.222, 11.214], [0.892, 1.212, 9.091], [1.892, 6.64, 9.132], [5.183, 6.775, 11.135], [0.359, 2.896, 13.862], [6.396, 6.218, 6.706], [5.573, 7.921, 16.94], [6.425, 4.864, 7.643], [9.197, 1.808, 7.732], [1.288, 7.392, 15.026], [5.918, 7.503, 7.562], [6.14, 3.351, 7.066], [2.119, 2.193, 7.017], [5.834, 2.175, 8.136], [2.99, 2.724, 9.722], [3.899, 4.96, 5.99], [4.818, 7.418, 12.532], [10.445, 3.09, 5.758], [4.702, 3.563, 6.317], [8.173, 6.217, 13.362], [2.809, 0.934, 11.661], [1.36, 4.492, 11.06], [1.952, 2.876, 13.546], [6.553, 5.856, 11.199], [3.764, 2.035, 11.002], [4.125, 3.131, 12.138], [9.026, 0.779, 10.253], [7.493, 2.953, 6.184], [4.106, 3.641, 14.812], [9.529, 8.8, 14.004], [10.461, 8.479, 9.821], [0.468, 10.334, 12.293], [9.209, 6.753, 8.55], [0.376, 6.528, 6.732], [5.028, 0.92, 8.8], [1.568, 6.971, 11.606], [9.854, 1.72, 9.215], [5.696, 10.062, 8.3], [9.309, 6.097, 7.102], [1.32, 4.409, 7.713], [8.37, 8.284, 17.105], [7.407, 10.243, 22.842], [5.706, 8.617, 20.908], [2.154, 2.507, 24.608], [5.658, 3.879, 23.132], [3.692, 9.949, 18.874], [1.605, 9.488, 16.645], [3.909, 6.462, 24.235], [2.151, 8.632, 21.028], [2.157, 3.877, 23.135], [5.379, 0.462, 18.384], [9.156, 9.129, 23.135], [9.116, 9.116, 20.936], [5.66, 5.317, 24.659], [7.227, 2.098, 20.57], [0.3, 7.928, 20.498], [7.406, 7.717, 22.651], [0.409, 6.464, 24.235], [0.404, 7.716, 22.651], [9.157, 7.758, 24.608], [5.292, 7.373, 18.458], [1.876, 0.253, 18.19], [5.659, 0.067, 24.658], [1.197, 7.309, 17.13], [4.439, 2.348, 18.764], [7.275, 5.959, 19.627], [3.735, 4.637, 17.817], [2.154, 7.757, 24.61], [0.294, 3.777, 19.044], [2.156, 9.128, 23.136], [7.409, 6.464, 24.234], [3.902, 7.716, 22.652], [9.667, 7.416, 16.7], [0.407, 1.214, 24.233], [0.407, 10.241, 22.845], [0.373, 2.364, 20.46], [3.934, 5.98, 20.28], [1.263, 5.335, 16.964], [0.42, 9.283, 18.963], [0.403, 2.465, 22.649], [4.451, 7.512, 15.898], [5.498, 0.965, 20.632], [9.162, 5.091, 19.531], [7.511, 7.722, 20.547], [9.157, 0.067, 24.658], [3.901, 2.465, 22.649], [4.118, 3.0, 16.706], [0.409, 4.993, 22.846], [2.158, 0.066, 24.659], [2.213, 3.601, 20.94], [5.654, 2.508, 24.604], [0.241, 6.45, 19.101], [3.872, 7.993, 20.064], [2.16, 5.316, 24.66], [3.908, 1.214, 24.233], [9.154, 2.508, 24.604], [3.908, 4.992, 22.845], [5.655, 7.758, 24.607], [9.158, 3.879, 23.133], [2.041, 1.14, 20.184], [7.408, 1.215, 24.231], [3.906, 10.241, 22.845], [9.19, 3.733, 21.04], [8.729, 9.857, 16.783], [5.657, 9.129, 23.134], [3.802, 2.091, 20.648], [7.403, 2.468, 22.648], [5.616, 3.555, 20.976], [9.163, 10.388, 19.035], [9.158, 5.317, 24.658], [9.154, 1.211, 20.616], [7.408, 4.994, 22.843], [2.524, 7.389, 18.616], [8.63, 10.244, 12.182], [8.42, 7.662, 11.096], [0.148, 3.193, 16.799], [7.3, 0.692, 18.94], [7.223, 0.522, 15.317], [10.146, 3.005, 12.404], [8.197, 8.432, 18.728], [9.22, 6.577, 20.959], [2.106, 5.154, 19.13], [0.212, 1.661, 14.918], [6.816, 9.84, 13.856], [6.137, 4.06, 17.004], [5.383, 1.438, 16.564], [8.839, 4.718, 17.377], [0.037, 1.282, 18.407], [7.552, 3.372, 19.002], [5.437, 4.994, 19.088], [3.397, 7.472, 14.074], [7.118, 7.468, 16.479], [2.339, 1.972, 17.082], [0.617, 9.812, 14.67], [9.769, 6.362, 14.718]]}, "structure_after_r2SCAN": {"cell_angstrom": [10.5, 10.5, 30.0], "elements": "Si O O Si Si O O O O Si O O O Si O Si O Si O O O O Si O Si Si Si Si O O Si O O O Si Si Si Si O O O O Si O O O Si O O O O O O O O Si O O O O O O O O O Si O Si O Si O Si O O O Hf O O Hf O Hf Hf Hf O O Hf Hf O Hf O O O Hf O Hf O O O O O Hf Hf O O Hf O Hf O O O O O O Hf Hf O O Hf O O O O O Hf O Hf O O O Hf O Hf O O O Hf Hf O O Hf O O O O Ce O Dy O Ce O O O Dy O O O O O O O Ce Dy O O Ce Dy", "tags": "0111101011101010110111000111001100110100100001010011111111011110001000012122112121212112222112111121222122111121111221221211222222122112121121211111111111111111111111", "positions_angstrom": [[6.169, 8.598, 8.721], [2.317, 9.202, 10.488], [9.944, 3.222, 9.807], [1.418, 7.893, 10.156], [8.076, 6.195, 11.803], [3.147, 6.063, 6.962], [3.897, 5.888, 10.66], [7.966, 6.501, 6.219], [5.468, 7.995, 10.033], [7.865, 4.018, 17.11], [9.113, 0.852, 13.83], [3.481, 0.656, 8.382], [8.454, 2.773, 16.288], [1.668, 5.991, 7.652], [6.066, 9.959, 16.858], [1.436, 3.488, 6.353], [2.568, 9.526, 13.248], [2.061, 10.14, 11.83], [7.749, 8.847, 8.913], [10.684, 4.488, 14.605], [5.083, 1.282, 10.39], [2.956, 5.41, 12.99], [9.06, 3.06, 6.699], [9.16, 4.525, 7.343], [2.323, 1.757, 8.57], [10.319, 4.037, 11.126], [3.447, 3.855, 13.314], [2.47, 5.69, 11.426], [2.502, 4.258, 5.34], [5.231, 5.897, 5.562], [8.948, 7.958, 9.548], [9.249, 5.24, 11.192], [0.892, 1.212, 9.091], [1.892, 6.64, 9.132], [5.216, 6.804, 11.13], [0.545, 3.098, 13.834], [6.396, 6.218, 6.706], [5.738, 8.357, 16.759], [6.425, 4.864, 7.643], [9.197, 1.808, 7.732], [1.331, 7.684, 14.953], [5.918, 7.503, 7.562], [6.14, 3.351, 7.066], [2.119, 2.193, 7.017], [5.834, 2.175, 8.136], [3.012, 2.776, 9.661], [3.899, 4.96, 5.99], [4.882, 7.483, 12.515], [10.445, 3.09, 5.758], [4.702, 3.563, 6.317], [8.22, 6.24, 13.372], [2.796, 1.041, 11.594], [1.373, 4.571, 11.026], [2.107, 3.008, 13.418], [6.583, 5.884, 11.207], [3.794, 2.11, 10.95], [4.236, 3.239, 12.026], [9.01, 0.773, 10.231], [7.493, 2.953, 6.184], [4.284, 3.885, 14.657], [9.555, 8.751, 13.831], [10.465, 8.517, 9.776], [0.487, 10.372, 12.168], [9.209, 6.753, 8.55], [0.376, 6.528, 6.732], [5.028, 0.92, 8.8], [1.58, 7.063, 11.569], [9.854, 1.72, 9.215], [5.696, 10.062, 8.3], [9.309, 6.097, 7.102], [1.32, 4.409, 7.713], [8.515, 8.721, 16.955], [7.626, 10.688, 22.67], [5.926, 9.058, 20.725], [2.372, 2.953, 24.436], [5.877, 4.324, 22.961], [3.904, 10.387, 18.709], [1.734, 9.866, 16.489], [4.128, 6.908, 24.064], [2.365, 9.078, 20.86], [2.376, 4.323, 22.963], [5.61, 0.881, 18.241], [9.376, 9.574, 22.963], [9.325, 9.539, 20.767], [5.879, 5.762, 24.487], [7.452, 2.577, 20.393], [0.522, 8.352, 20.339], [7.625, 8.162, 22.479], [0.628, 6.909, 24.064], [0.623, 8.161, 22.479], [9.376, 8.204, 24.437], [5.463, 7.818, 18.275], [2.072, 0.631, 18.012], [5.878, 0.512, 24.486], [1.34, 7.717, 17.026], [4.731, 2.783, 18.618], [7.503, 6.437, 19.375], [3.941, 5.046, 17.662], [2.373, 8.202, 24.439], [0.498, 4.209, 18.904], [2.375, 9.573, 22.965], [7.628, 6.909, 24.063], [4.121, 8.161, 22.48], [9.814, 7.827, 16.648], [0.626, 1.66, 24.061], [0.626, 10.687, 22.673], [0.603, 2.79, 20.302], [4.167, 6.412, 20.109], [1.465, 5.726, 16.85], [0.601, 9.693, 18.812], [0.622, 2.911, 22.477], [4.595, 7.957, 15.737], [5.734, 1.404, 20.487], [9.362, 5.523, 19.354], [7.725, 8.152, 20.381], [9.376, 0.512, 24.487], [4.12, 2.911, 22.478], [4.331, 3.388, 16.579], [0.628, 5.438, 22.674], [2.377, 0.511, 24.487], [2.441, 4.025, 20.769], [5.874, 2.954, 24.432], [0.447, 6.867, 18.957], [4.083, 8.42, 19.9], [2.379, 5.761, 24.488], [4.127, 1.66, 24.062], [9.373, 2.954, 24.433], [4.126, 5.437, 22.673], [5.874, 8.204, 24.435], [9.376, 4.325, 22.961], [2.26, 1.572, 20.015], [7.627, 1.66, 24.06], [4.126, 10.687, 22.673], [9.368, 4.17, 20.866], [8.919, 10.25, 16.535], [5.876, 9.575, 22.962], [4.023, 2.51, 20.483], [7.622, 2.913, 22.476], [5.866, 4.01, 20.795], [9.367, 10.837, 18.916], [9.377, 5.762, 24.487], [9.375, 1.649, 20.479], [7.627, 5.44, 22.671], [2.71, 7.81, 18.485], [8.662, 10.196, 12.15], [8.457, 7.677, 11.089], [0.405, 3.574, 16.69], [7.534, 1.184, 18.753], [7.392, 0.941, 15.162], [10.207, 3.073, 12.434], [8.321, 8.945, 18.565], [9.417, 6.994, 20.795], [2.327, 5.581, 18.98], [0.488, 1.965, 14.992], [6.84, 10.543, 13.435], [6.343, 4.485, 16.815], [5.607, 1.843, 16.424], [9.063, 5.149, 17.089], [0.249, 1.701, 18.26], [7.819, 3.845, 18.79], [5.659, 5.428, 18.892], [3.417, 7.65, 14.008], [7.283, 7.885, 16.304], [2.58, 2.373, 17.001], [0.531, 10.04, 14.56], [9.802, 6.551, 14.762]]}, "notes_on_the_results": {"known_limit": "Where our DFT code holds a lanthanide's 4f shell in the core, it uses pslibrary's PAW files with an added f projector. That projector was set by agreement with VASP, so a repeat in VASP isn't wholly independent. "}, "run_times": ["melt and quench of 2 cells with the learned potential PET-MAD, 64 runs (166 atoms): 2,069 to 6,482 s each on 4 vCPUs (AMD EPYC, Intel Xeon).", "r²SCAN relaxation in our DFT code, 128 runs (166 atoms): 449 to 12,205 s each on 16 vCPUs (AMD EPYC, Intel Xeon).", "HSE06 single point in our DFT code, 3 runs (166 atoms): 586 to 864 s each on 16 vCPUs (AMD EPYC, Intel Xeon)."]}